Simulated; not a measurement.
{"formula": "Ba3Ga3TaSi2O14", "space_group": "P321", "property": "surface energy and band edges", "of": {"face": "(1 0 -1 0)", "termination": "O, with Ba at 0.70 Å beneath it as cut"}, "method": {"name": "r²SCAN on a slab", "program": "dft"}, "notes": ["The cut isn't flat, but goes round some atoms.", "The cut breaks 13.5 Ba–O (2.74 to 3.02 Å) and 4.5 Ga–O (1.87 Å) bonds per nm², for the two new faces together.", "The slab is bare and stoichiometric. A learned potential (PET-OMat) chose its cut and starting positions, from which r²SCAN relaxed it, with its middle held.", "The values leave out spin–orbit coupling.", "The remaining notes are on the crystal's structure and ground state.", "In a wide-gap oxide of Ti, V, Nb, Ta, Mo or W, the gap in r²SCAN is typically 0 to 15% below the measured edge of absorption, by our tests."], "caution": "Some of these results are doubtful; see the notes after them.", "structure": {"cell": {"a": 8.538, "c": 5.195}, "sites": [["Ba", "3e", 0.4311, 0, 0], ["Ga", "3f", 0.7441, 0, 0.5], ["Ta", "1a", 0, 0, 0], ["Si", "2d", "1/3", "2/3", 0.4808], ["O", "2d", "1/3", "2/3", 0.7878], ["O", "6g", 0.1074, 0.2171, 0.7741], ["O", "6g", 0.176, 0.7014, 0.3553]], "relaxed_in": "r²SCAN", "starting_structure": "a measured one from the Crystallography Open Database", "slab": {"atoms": 69, "thickness_A": 22.2, "surface_cell": {"a": 5.2, "b": 8.54, "gamma": 90.0}}}, "values": {"surface_energy_J_per_m2": null, "ionisation_energy_eV": null, "electron_affinity_eV": null}, "ground_state": {"method": "r²SCAN", "program": "dft", "energy_above_hull_meV_per_atom": 0, "magnetic_order": "none"}, "notes_on_the_results": {"notes": ["More than 3.5 Å below the face, neighbouring atoms move 0.5 Å against each other as the slab relaxes, so it may no longer be a piece of this crystal. So its figures are unreliable, and none is given as a value."], "on_the_method": {"known_error": "None applies, since it gives no value."}}, "run_times": {"this_property": ["The learned potential PET-OMat, first guess at the structure, which DFT may not use (23 atoms): 14 s on 4 vCPUs (AMD EPYC).", "The learned potential PET-OMat, screening and relaxations of candidate slabs, 4 runs (at most 128 atoms): from 1.9 min (1 face) to 11 min (12 faces) on 16 vCPUs, summing to 18 min.", "r²SCAN relaxation in a fixed cell, 5 runs (cell with vacuum): from 29 s (46 atoms, 8 k-points, 7 steps) to 5.5 min (115 atoms, 21 k-points, 8 steps) on 16 vCPUs (AMD EPYC), summing to 9.6 min.", "r²SCAN single point, 16 runs: from 19 s (46 atoms, 12 k-points, cell with vacuum) to 9.5 min (138 atoms, 36 k-points, cell with vacuum) on 16 vCPUs (AMD EPYC), summing to 52 min.", "r²SCAN single point, 4 runs (23 atoms): from 18 s (48 k-points) to 55 s (72 k-points) on 4 vCPUs (AMD EPYC), summing to 2.4 min.", "r²SCAN single point with band energies (69 atoms, 12 k-points, bands at 22 k-points, cell with vacuum): 2.2 min on 16 vCPUs (Intel Xeon).", "r²SCAN single point with band energies, 2 runs (23 atoms, bands at 1 k-point): 13 s (18 k-points) and 13 s (36 k-points) on 4 vCPUs (AMD EPYC).", "HSE06 single point with band energies (23 atoms, 18 k-points, bands at 3 k-points): 36 s on 16 vCPUs (AMD EPYC).", "HSE06 single point (69 atoms, 8 k-points, cell with vacuum): 5.1 min on 16 vCPUs (AMD EPYC).", "Together these used 24 vCPU-hours.", "These runs were for 5 cuts of its faces together."]}}